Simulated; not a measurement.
{"formula": "Sc4GaSiO", "space_group": "Cmcm", "property": "magnetic moments under pressure", "method": {"name": "r²SCAN, from cells of slightly less and more volume with the shape and atoms relaxed, at 0 K", "program": "dft", "known_error": "In our tests of r²SCAN on three strongly magnetic metals, the net moment's fall with pressure was within 12% of the measured one in two of them, but three times too small in YFe₂, and in 29 crystals whose d ln m/d ln V was 1 or more, another meta-GGA found no magnetic order in half, and typically differed by a factor of two in the rest."}, "notes": ["The remaining notes are on the crystal's structure and ground state.", "r²SCAN can give a metal moments that are too large, or that the real one lacks, and can choose the wrong order."], "structure": {"cell": {"a": 5.892, "b": 14.638, "c": 5.892}, "sites": [["Sc", "4c", 0, 0.0785, 0.25], ["Sc", "4c", 0, 0.4196, 0.25], ["Sc", "8d", 0.25, 0.25, 0], ["Ga", "4c", 0, 0.6112, 0.25], ["Si", "4c", 0, 0.8866, 0.25], ["O", "4c", 0, 0.2526, 0.25]], "relaxed_in": "r²SCAN", "starting_structure": "a calculated one from the Alexandria database"}, "values": {"log_moment_slope_with_log_volume": 0.78, "hydrostatic_bulk_modulus_GPa": 98.6}, "ground_state": {"method": "r²SCAN", "program": "dft", "energy_above_hull_meV_per_atom": 80, "magnetic_order": "ferromagnetic"}, "notes_on_the_results": {"notes": ["With 2% less and more volume (steps of 0.02 in ln V), and the shape and atoms relaxed, in the same magnetic order, the pressure changes by +2.05 and −1.89 GPa, which is a bulk modulus of 98.6 GPa. Each 1% of volume changes a by 0.29%, b by 0.42% and c by 0.29%.", "The integral of the spin density's size, which is 0.16 μB per atom, changes by −1.50% when squeezed and by +1.60% when stretched, so d ln m/d ln V is 0.78. The net moment changes by −0.008 and +0.009 μB per formula unit."]}, "run_times": {"this_property": ["r²SCAN relaxation in a fixed cell, 6 runs (14 atoms, 420 k-points, spin-polarised): from 53 s (2 steps) to 2.4 min (4 steps) on 16 vCPUs (Intel Xeon), summing to 9.5 min."]}}